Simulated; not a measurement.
{"formula": "ZnSiN2", "space_group": "I-42d", "property": "Pockels effect", "method": {"name": "r²SCAN perturbation theory for χ⁽²⁾, the Raman tensors, the Born charges and the vibrations at Γ, in a clamped cell at 0 K and at low optical frequency", "program": "The DFT code for χ⁽²⁾, the Raman tensors and the refractive indices for the vibrations, the Born charges and the clamped permittivity for the crystal's structure, with our own scripts for combining those by Veithen, Gonze and Ghosez's formula", "known_error": "In our tests on ten bulk crystals with gaps over 1.5 eV in r²SCAN, a main entry was typically 16% from the measured one and 0.6 to 1.3 times it, but three or four times off against films of AlN and GaN, and other entries were rougher."}, "notes": ["r is in Voigt's notation, with x, y and z along a, b and c. Symmetry gives the entries that aren't listed, and all change sign in the inverted crystal.", "Each largest value is over all polarisations of the light and directions of the field. The field's sense, which isn't given, is the one that makes r positive, and its parts' signs follow that.", "A field E changes the refractive index n by −n³rE/2.", "The remaining notes are on the crystal's structure and ground state.", "The gap in r²SCAN is typically 20 to 30% too narrow, by our tests."], "structure": {"cell": {"a": 4.441, "c": 8.299}, "sites": [["Zn", "4a", 0, 0, 0], ["Si", "4b", 0, 0, 0.5], ["N", "8d", 0.3062, 0.25, 0.125]], "relaxed_in": "r²SCAN", "starting_structure": "a calculated one from the Alexandria database"}, "values": {"largest_r_pm_per_V": 0.37, "largest_n3r_pm_per_V": 3.95, "largest_n3r_over_the_permittivity_along_the_field_pm_per_V": 0.43, "of_the_largest_r": {"light_polarised": "at θ = 49° from z and φ = 45° from x", "field": "at θ = 67° from z and φ = 45° from x", "electrons_part_pm_per_V": 0.62, "ions_part_pm_per_V": -0.25, "clamped_permittivity_along_the_field": 9.21, "vibrations_that_give_most": [{"frequency_cm-1": 292, "part_pm_per_V": -0.14, "kinetic_energy": "45% on Zn, 33% on Si and 22% on N"}, {"frequency_cm-1": 718, "part_pm_per_V": -0.06, "kinetic_energy": "52% on N and 48% on Si"}, {"frequency_cm-1": 567, "part_pm_per_V": -0.05, "kinetic_energy": "78% on N and 20% on Si"}]}, "r_pm_per_V": {"r41": -0.34, "r63": -0.25}, "electrons_parts_pm_per_V": {"r41": -0.55, "r63": -0.53}, "ions_parts_pm_per_V": {"r41": 0.2, "r63": 0.28}, "refractive_indices_for_light_polarised": {"across c": 2.216, "along c": 2.185}}, "measured": ["Measured on ZnSiN2 (Pna21): refractive index 2.18 (film, at 676.4 nm, in the basal plane, TM guided mode, assumed to be n_y).", "Measured on ZnSiN2 (Pna21): refractive index 2.205 (film, at 676.4 nm, along c, TE max guided mode, assumed to be n_z).", "Measured on ZnSiN2 (Pna21): refractive index 2.179 (film, at 676.4 nm, in the basal plane, TE min guided mode, assumed to be n_x)."], "ground_state": {"method": "r²SCAN", "program": "dft", "energy_above_hull_meV_per_atom": 7, "magnetic_order": "none"}, "notes_on_the_results": {"notes": ["The electrons' response keeps r²SCAN's own gap, which is about 3.9 eV on its k-mesh, though a mesh can miss the band edges. The cell is clamped, as above its acoustic resonances, so the part that a piezoelectric strain adds is left out.", "The product n³r is largest for about the same light and field as r.", "The ratio of n³r to the clamped permittivity along the field is largest for about the same light and field as r.", "The structure was relaxed with older ones. The vibrations and the Born charges have the older ones too.", "The remaining notes are on the crystal's structure and ground state.", "The crystal lies 7 meV per atom above another structure of this formula, one from the Materials Project in space group Pna2_1."]}, "run_times": {"this_property": ["r²SCAN DFPT Γ-point phonons, permittivity and Born charges with their ground state (8 atoms, 5×5×5 k-mesh, further k-points of its own for the field's response): 27 s on 4 vCPUs (AMD EPYC).", "r²SCAN DFPT Raman tensors and χ⁽²⁾ with their ground state (8 atoms, 4×4×4 k-mesh, further k-points of its own for the field's response): 26 s on 16 vCPUs (Intel Xeon).", "Together these used 8.8 vCPU-minutes."]}}